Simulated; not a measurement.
{"formula": "Ag2Nb(S2)(P2S6)", "space_group": "Pnma", "property": "cell", "units": {"volume": "Å³ per atom", "a": "Å", "b": "Å", "c": "Å"}, "notes": ["A calculated cell leaves out zero-point and thermal expansion, unless its method names them.", "The starting structure is a measured one from the Crystallography Open Database, with 104 atoms in the primitive cell.", "A method without structure_from relaxed the crystal itself. Its time sums all of its runs on this crystal, with any search of magnetic orders. A method with structure_from starts from that ground state, whose runs its time leaves out, and so does one with relaxed_again_from, which then relaxes the crystal by its own method. Runs on elements and free atoms, which many crystals share, are mostly left out too. Machines differ, so like runs' times can differ severalfold. K-points are counted before symmetry."], "calculated": {"the local density approximation": [{"method": "LDA", "program": "our DFT code", "caution": "Some of these results are doubtful; see the notes after them.", "values": {"volume": 19.76, "a": 11.842, "b": 26.075, "c": 6.655}, "vCPU_hours": 3.5, "longest_run": "Our DFT code, LDA relaxation (104 atoms, 6 k-points, 7 steps): 2.5 min on 16 vCPUs (Intel Xeon)", "notes_on_the_results": {"notes": ["Its relaxation moved far from the starting structure, so its bonding may differ from the real crystal's."]}}], "GGAs": [{"method": "AM05", "program": "VASP 6.6.1", "values": {"volume": 21.17, "a": 12.293, "b": 26.273, "c": 6.817}}, {"method": "BLYP", "program": "our DFT code", "values": {"volume": 24.35, "a": 12.924, "b": 27.532, "c": 7.116}, "vCPU_hours": 2.8, "longest_run": "Our DFT code, BLYP relaxation (104 atoms, 6 k-points, 13 steps): 2.5 min on 16 vCPUs (AMD EPYC)"}, {"method": "PBE", "program": "VASP 6.6.1", "values": {"volume": 22.28, "a": 12.511, "b": 26.872, "c": 6.891}}, {"method": "PBE", "program": "our DFT code", "values": {"volume": 22.3, "a": 12.518, "b": 26.868, "c": 6.895}, "vCPU_hours": 3.5, "longest_run": "Our DFT code, PBE relaxation (104 atoms, 6 k-points, 11 steps): 4.4 min on 16 vCPUs (Intel Xeon)"}, {"method": "PBEsol", "program": "our DFT code", "values": {"volume": 20.65, "a": 12.104, "b": 26.313, "c": 6.742}, "vCPU_hours": 2.8, "longest_run": "Our DFT code, PBEsol single point with band energies (104 atoms, 6 k-points, bands at 20 k-points): 1.9 min on 16 vCPUs (Intel Xeon)"}, {"method": "PBEsol", "program": "VASP 6.6.1", "values": {"volume": 20.67, "a": 12.094, "b": 26.263, "c": 6.766}}, {"method": "revPBE", "program": "our DFT code", "values": {"volume": 23.61, "a": 12.892, "b": 27.176, "c": 7.009}, "vCPU_hours": 3.4, "longest_run": "Our DFT code, revPBE relaxation (104 atoms, 6 k-points, 15 steps): 2.8 min on 16 vCPUs (AMD EPYC)"}, {"method": "RPBE", "program": "our DFT code", "caution": "Some of these results are doubtful; see the notes after them.", "values": {"volume": 27.14, "a": 14.37, "b": 27.168, "c": 7.23}, "vCPU_hours": 4.9, "longest_run": "Our DFT code, RPBE relaxation (104 atoms, 6 k-points, 14 steps): 2.8 min on 16 vCPUs (AMD EPYC)", "notes_on_the_results": {"notes": ["Its relaxation moved far from the starting structure, so its bonding may differ from the real crystal's."]}}], "GGAs with dispersion forces": [{"method": "BEEF-vdW", "program": "VASP 6.6.1", "values": {"volume": 22.69, "a": 12.623, "b": 27.027, "c": 6.918}}, {"method": "optB86b-vdW", "program": "VASP 6.6.1", "values": {"volume": 21.04, "a": 12.16, "b": 26.658, "c": 6.75}}, {"method": "optB88-vdW", "program": "VASP 6.6.1", "values": {"volume": 21.53, "a": 12.236, "b": 26.851, "c": 6.815}}, {"method": "PBE+D3", "program": "our DFT code", "values": {"volume": 20.56, "a": 12.039, "b": 26.486, "c": 6.706}, "vCPU_hours": 2.4, "longest_run": "Our DFT code, PBE+D3 single point (104 atoms, 6 k-points, spin-polarised): 1.7 min on 16 vCPUs (Intel Xeon)"}, {"method": "rev-vdW-DF2", "program": "VASP 6.6.1", "values": {"volume": 21.11, "a": 12.169, "b": 26.692, "c": 6.76}}, {"method": "revPBE+D3", "program": "our DFT code", "values": {"volume": 19.78, "a": 11.853, "b": 26.408, "c": 6.571}, "vCPU_hours": 1.9, "longest_run": "Our DFT code, revPBE+D3 single point (104 atoms, 6 k-points, spin-polarised): 80 s on 16 vCPUs (Intel Xeon)"}, {"method": "rVV10", "program": "VASP 6.6.1", "values": {"volume": 21.76, "a": 12.225, "b": 26.992, "c": 6.857}}, {"method": "vdW-DF-cx", "program": "VASP 6.6.1", "values": {"volume": 20.66, "a": 12.094, "b": 26.502, "c": 6.705}}, {"method": "vdW-DF2", "program": "VASP 6.6.1", "values": {"volume": 23.76, "a": 12.623, "b": 27.683, "c": 7.07}}, {"method": "vdW-DF3-opt2", "program": "VASP 6.6.1", "values": {"volume": 20.91, "a": 12.114, "b": 26.643, "c": 6.739}}], "meta-GGAs": [{"method": "LAK", "program": "VASP 6.6.1", "values": {"volume": 22.57, "a": 12.543, "b": 27.046, "c": 6.92}}, {"method": "MS2", "program": "VASP 6.6.1", "values": {"volume": 21.59, "a": 12.436, "b": 26.677, "c": 6.769}}, {"method": "revTPSS", "program": "VASP 6.6.1", "caution": "Some of these results are doubtful; see the notes after them.", "values": {"volume": 21.47, "a": 12.448, "b": 26.505, "c": 6.767}, "notes_on_the_results": {"notes": ["Its relaxation moved far from the starting structure, so its bonding may differ from the real crystal's."]}}, {"method": "r²SCAN", "program": "our DFT code", "values": {"volume": 21.62, "a": 12.395, "b": 26.633, "c": 6.813}, "vCPU_hours": 2.7, "longest_run": "Our DFT code, r²SCAN relaxation (104 atoms, 6 k-points, 13 steps): 2.6 min on 16 vCPUs (AMD EPYC)"}, {"method": "r²SCAN", "program": "VASP 6.6.1", "values": {"volume": 21.61, "a": 12.385, "b": 26.625, "c": 6.814}}, {"method": "r²SCAN+D3", "program": "our DFT code", "values": {"volume": 20.91, "a": 12.185, "b": 26.483, "c": 6.738}, "vCPU_hours": 5.0, "longest_run": "Our DFT code, r²SCAN+D3 single point with band energies (104 atoms, 6 k-points, bands at 20 k-points): 4.7 min on 16 vCPUs (Intel Xeon)"}, {"method": "r²SCAN+D4", "program": "our DFT code", "values": {"volume": 21.1, "a": 12.241, "b": 26.517, "c": 6.759}, "vCPU_hours": 3.2, "longest_run": "Our DFT code, r²SCAN+D4 single point with band energies (104 atoms, 6 k-points, bands at 25 k-points): 3.7 min on 16 vCPUs (Intel Xeon)"}, {"method": "r²SCAN+rVV10", "program": "our DFT code", "values": {"volume": 21.0, "a": 12.211, "b": 26.507, "c": 6.747}, "vCPU_hours": 4.1, "longest_run": "Our DFT code, r²SCAN+rVV10 relaxation (104 atoms, 6 k-points, 10 steps): 2.8 min on 16 vCPUs (AMD EPYC)"}, {"method": "r²SCAN-L", "program": "VASP 6.6.1", "values": {"volume": 21.69, "a": 12.396, "b": 26.705, "c": 6.816}}, {"method": "SCAN", "program": "VASP 6.6.1", "values": {"volume": 21.39, "a": 12.32, "b": 26.6, "c": 6.788}}], "hybrid functionals": [{"method": "B3LYP", "program": "our DFT code", "values": {"volume": 23.49, "a": 12.805, "b": 27.212, "c": 7.01}, "vCPU_hours": 7.5, "longest_run": "Our DFT code, B3LYP relaxation (104 atoms, 2 k-points, 7 steps): 4.9 min on 32 vCPUs (AMD EPYC)"}, {"method": "HSE06", "program": "our DFT code", "values": {"volume": 21.96, "a": 12.512, "b": 26.693, "c": 6.839}, "vCPU_hours": 14, "longest_run": "Our DFT code, HSE06 relaxation (104 atoms, 2 k-points, 9 steps): 10 min on 32 vCPUs (Intel Xeon)"}, {"method": "HSE06+D3", "program": "our DFT code", "values": {"volume": 20.14, "a": 11.988, "b": 26.304, "c": 6.643}, "vCPU_hours": 7.7, "longest_run": "Our DFT code, HSE06+D3 relaxation (104 atoms, 2 k-points, 10 steps): 4.2 min on 32 vCPUs (Intel Xeon)"}, {"method": "HSEsol", "program": "our DFT code", "values": {"volume": 20.83, "a": 12.209, "b": 26.363, "c": 6.731}, "vCPU_hours": 141, "longest_run": "Our DFT code, HSEsol single point with band energies (104 atoms, 4 k-points, bands at 3 k-points): 2.9 h on 32 vCPUs (Intel Xeon)"}, {"method": "PBE0", "program": "our DFT code", "values": {"volume": 21.91, "a": 12.507, "b": 26.676, "c": 6.831}, "vCPU_hours": 9.9, "longest_run": "Our DFT code, PBE0 relaxation (104 atoms, 2 k-points, 8 steps): 8.8 min on 32 vCPUs (AMD EPYC)"}, {"method": "r²SCAN0", "program": "our DFT code", "values": {"volume": 21.54, "a": 12.427, "b": 26.542, "c": 6.792}, "vCPU_hours": 12, "longest_run": "Our DFT code, r²SCAN0 single point with band energies (104 atoms, 4 k-points, bands at 2 k-points): 11 min on 32 vCPUs (Intel Xeon)"}, {"method": "r²SCANh", "program": "our DFT code", "values": {"volume": 21.58, "a": 12.403, "b": 26.622, "c": 6.798}, "vCPU_hours": 8.4, "longest_run": "Our DFT code, r²SCANh single point with band energies (104 atoms, 4 k-points, bands at 1 k-point): 6.5 min on 32 vCPUs (Intel Xeon)"}]}, "without_a_value": [{"methods": ["HSE06 in VASP"], "why": "It gave no result. The cell is over our size limit for HSE06 in VASP, which counts its volume, electrons and k-points."}, {"methods": ["r²SCAN in ABINIT", "OFR2 in VASP"], "why": "It gave no result. The electrons did not reach self-consistency."}]}